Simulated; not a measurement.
{"formula": "TcC12P4H36Br2", "space_group": "I-42m", "property": "a calculation that gave no result", "of": {"calculation": "the phonons' Boltzmann equation", "settings": {"functional": "r2SCAN", "temperature": 300, "grain": 100}}, "method": {"name": "the phonons' Boltzmann equation, for the crystal as relaxed in r²SCAN+rVV10", "program": "dft"}, "notes": ["The remaining notes are on the crystal's structure and ground state.", "Without a U, the gap in r²SCAN+rVV10 of a compound with moments on an open d shell can be several times too narrow.", "r²SCAN+rVV10 can choose the wrong magnetic order, or give one to a crystal that really has none."], "caution": "Some of these results are doubtful; see the notes after them.", "structure": {"cell": {"a": 9.357, "c": 11.96}, "sites": [["Tc", "2a", 0, 0, 0], ["C", "8i", 0.2338, 0.2338, 0.4138], ["C", "16j", 0.1262, 0.3347, 0.1164], ["P", "8i", 0.1795, 0.1795, 0.0326], ["H", "8i", 0.1549, 0.1549, 0.441], ["H", "16j", 0.05, 0.4006, 0.0714], ["H", "16j", 0.0754, 0.2965, 0.1928], ["H", "16j", 0.1008, 0.2803, 0.6378], ["H", "16j", 0.1813, 0.3141, 0.3621], ["Br", "4e", 0, 0, 0.2187]], "relaxed_in": "r²SCAN+rVV10", "starting_structure": "a measured one from the Crystallography Open Database"}, "ground_state": {"method": "r²SCAN+rVV10", "program": "dft", "energy_above_hull_meV_per_atom": 39, "magnetic_order": "ferromagnetic", "kind_of_order_is_decided_in_this_method": false}, "notes_on_the_results": {"notes": ["The conductivity isn't settled, since the fitted force constants miss the cubic forces by 45.0%, where the limit is 25%. That is a failure of the fit, which in a magnet or a metal can come of the electrons changing their state as the atoms move.", "The remaining notes are on the crystal's structure and ground state.", "The magnetic order is undecided, since the lowest states are too close to rank with confidence.", "A distortion to a lower symmetry strains the crystal by up to 1.2% and shifts atoms by up to 0.09 Å, which is averaged out in the structure that is given."]}, "run_times": {"this_calculation": ["Drawing of randomly displaced supercells: 17 s on 4 vCPUs (Intel Xeon).", "r²SCAN+rVV10 single point, 22 runs (spin-polarised): from 1.7 min (550 atoms, 1 k-point) to 28 min (550 atoms, 2×2×2 k-mesh) on 16 vCPUs, summing to 2.7 h.", "PBEsol+U single point, 3 runs (spin-polarised): from 14 s to 36 s (both of those: 110 atoms, 8 k-points) on 16 vCPUs, summing to 82 s.", "PBEsol+U search for the lowest filling of the orbitals (110 atoms, 4 k-points, spin-polarised, light settings): 83 s on 4 vCPUs (Intel Xeon).", "PBEsol+U relaxation, 2 runs (110 atoms, spin-polarised): 59 s (32 k-points, 2 steps) and 1.9 min (8 k-points, 12 steps) on 16 vCPUs (Intel Xeon).", "PBEsol+U single point with band energies, 3 runs (55 atoms, 4×4×4 k-mesh, spin-polarised): from 59 s (bands at 48 k-points) to 62 s (bands at 29 k-points) on 16 vCPUs (Intel Xeon), summing to 3.0 min.", "PBEsol+U DFPT permittivity and Born charges with their ground state (55 atoms, 3×3×3 k-mesh, further k-points of its own for the field's response, spin-polarised): 3.7 min on 16 vCPUs (Intel Xeon).", "phono3py, harmonic phonons, after a fit of force constants to given forces (55 atoms, 150 q-points): 4.8 min on 16 vCPUs (AMD EPYC).", "Together these used 47 vCPU-hours."]}}